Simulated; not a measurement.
{"formula": "Sr2Pd3CuSb4", "space_group": "P-4m2", "property": "electric field gradients and quadrupole couplings", "method": {"name": "r²SCAN", "program": "our DFT code", "known_error": "In our tests on 74 crystals, 83 quadrupole couplings of various elements lay typically 10% from the measured ones, and within 25% four times in five, though small ones can be far off."}, "notes": ["The gradients are for atoms at rest. Vzz is the tensor's principal value of largest size. A coupling is the size of eQVzz/h, for the isotope's tabulated quadrupole moment Q (Stone, IAEA, INDC(NDS)-0833, 2021). A site's number counts its element's sites in the structure's order.", "Spin–orbit coupling is left out, which can move the gradients at and beside Sb. In our tests it moved some heavy elements' by next to nothing, and Bi's in Bi₂Se₃ by over half."], "caution": "Some of these results are doubtful; see the notes after them.", "values": {"sites": {"Sr": {"Vzz_1e21_V_per_m2": 1.58, "asymmetry": 0.56, "isotope": "87Sr", "quadrupole_coupling_size_MHz": 11.6, "highest_NQR_line_MHz": 1.89}, "Pd1": {"Vzz_1e21_V_per_m2": -0.73, "asymmetry": 0.0, "isotope": "105Pd", "quadrupole_coupling_size_MHz": 11.7, "highest_NQR_line_MHz": 3.5}, "Pd2": {"Vzz_1e21_V_per_m2": -3.08, "asymmetry": 0.12, "isotope": "105Pd", "quadrupole_coupling_size_MHz": 49.2, "highest_NQR_line_MHz": 14.7}, "Cu": {"Vzz_1e21_V_per_m2": -0.37, "asymmetry": 0.0, "Vzz_axis": "along c", "isotope": "63Cu", "quadrupole_coupling_size_MHz": 1.95, "highest_NQR_line_MHz": 0.976}, "Sb1": {"Vzz_1e21_V_per_m2": -21.1, "asymmetry": 0.0, "isotope": "121Sb", "quadrupole_coupling_size_MHz": 277, "highest_NQR_line_MHz": 83.2}, "Sb2": {"Vzz_1e21_V_per_m2": -20.3, "asymmetry": 0.0, "isotope": "121Sb", "quadrupole_coupling_size_MHz": 266, "highest_NQR_line_MHz": 79.9}, "Sb3": {"Vzz_1e21_V_per_m2": 1.73, "asymmetry": 0.27, "isotope": "121Sb", "quadrupole_coupling_size_MHz": 22.7, "highest_NQR_line_MHz": 6.7}}}, "structure": {"cell": {"a": 4.633, "c": 10.838}, "sites": [["Sr", "2g", 0, 0.5, 0.2399], ["Pd", "1a", 0, 0, 0], ["Pd", "2g", 0, 0.5, 0.6291], ["Cu", "1b", 0.5, 0.5, 0], ["Sb", "1c", 0.5, 0.5, 0.5], ["Sb", "1d", 0, 0, 0.5], ["Sb", "2g", 0, 0.5, 0.8742]], "relaxed_in": "r²SCAN", "starting_structure": "a calculated one from the Alexandria database"}, "ground_state": {"method": "r²SCAN", "program": "our DFT code", "energy_above_hull_meV_per_atom": 6, "magnetic_order": "none"}, "notes_on_the_results": {"notes": ["By Löwdin's projections, Cu's d orbitals hold 9.77 electrons, and dxy + dx²−y² − (dxz + dyz)/2 − dz² is 0.00, with z along the axis of Vzz. These counts move charge from anions to cations, so they compare only between sites with like neighbours, and to about 0.03 electron. A positive imbalance makes Vzz more positive, but uneven p orbitals, which aren't counted, often outweigh it.", "The gradient at Pd1 and Pd2 is what is left of large parts that cancel. In our repeats of gradients over 0.3 × 10²¹ V/m² that passed our other checks, our DFT code's and VASP's sizes differed by over a quarter at 3 of 36 sites of Pd and 12 of 55 of Pt.", "At Sr, Pd1, Pd2, Sb1, Sb2 and Sb3, a coarser mesh of k-points may change the gradient by up to a quarter, or by 0.04 × 10²¹ V/m² where it is small."]}, "run_times": {"this_property": ["Our DFT code, r²SCAN single point with electric field gradients (10 atoms, 1,620 k-points): 30 s on 16 vCPUs (AMD EPYC).", "Our DFT code, r²SCAN single point with electric field gradients (10 atoms, 784 k-points): 59 s on 4 vCPUs (AMD EPYC).", "Our DFT code, r²SCAN single point (10 atoms, 384 k-points): 44 s on 4 vCPUs (AMD EPYC).", "Together these used 15 vCPU-minutes."]}}